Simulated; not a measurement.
{"material": "amorphous Ga₀.₆Er₀.₄O₁.₀₉N₀.₂₇ on 4H-SiC", "family": "amorphous insulators on GaN and silicon carbide", "design": {"channel": "4H-SiC", "host": "Ga", "guest": "Er", "share": 0.4, "nitrogen": 0.2}, "what": "one periodic stack of amorphous Ga₀.₆Er₀.₄O₁.₀₉N₀.₂₇ and 4H-SiC(0001), with two interfaces", "formula": "Er18Ga27C120H24N15O57Si120", "method": "Quenched from the melt with the learned potential PET-MAD, and partly relaxed in r²SCAN (our DFT code) with the channel's inner planes held. The barriers use this stack's line-up, HSE06 edges for the channel, and dielectric-dependent PBE0 edges for the vibrating glass. The channel is two mirrored halves, whose backs are capped with hydrogen and face each other across a gap.", "check_against_measurements": {"summary": "Barriers for holes were compared with 18 photoemission values from three groups, mostly of simple oxides on GaN. A change of insulator within one group's values was 0.63 eV off, against 1.03 eV for predicting no change, but among the metal oxides alone it was hardly better than predicting no change. Barriers for electrons failed the same check (1.6 eV off, no better than no change), and oxynitrides, the interface's own dipole and the other properties are unchecked.", "properties": {"barrier for holes": {"bar": "missed, with an error in a change of 0.63 eV, where 0.5 was allowed and predicting no change gives 1.03", "least_change_taken_as_resolved": "0.65 eV"}}, "failed": {"barrier for electrons": "an error in a change of 1.63 eV, against a bar of 0.50 and 1.60 for predicting no change"}}, "known_limit": "Against 12 measured cases on GaN and SiC, ten of this method's conduction edges were within about 0.8 eV, as often high as low. MgO's was about 3 eV too low, and that of an oxide of Al and Ti 1.5 eV too high. So a change in the barrier for electrons between insulators was no better than predicting none. Where our DFT code holds a lanthanide's 4f shell in the core, it uses pslibrary's PAW files with an added f projector. That projector was set by agreement with VASP, so a repeat in VASP isn't wholly independent.", "caveats": ["The learned potential treated Er as Y. DFT has Er with its 4f shell in the core, so the edges leave out any 4f levels.", "By our own rule, a cell is partly crystallised if its cations' strongest Bragg peak is over half a perfect crystal's. Glassy ones have 0.15 to 0.4 of it, and some lie between.", "The hybrid's gaps of these glasses can miss those of real films by about 2 eV either way. Silica's is 9.9 eV against a measured 8.9 (Afanas'ev and Stesmans, 2000), and MgO's barriers on GaN are 2.3 eV for holes and 0.1 for electrons, against a measured 1.2 and 2.8 (Supardan and colleagues, 2019)."], "quench_ps": 13.8, "partly_crystallised": false, "strongest_bragg_peak_of_the_cations": 0.16, "barriers_ev": {"electrons": -0.865, "holes": 1.997}, "r2scan_gap_at_one_k_point_ev": 1.713, "largest_force_left_ev_angstrom": 0.09, "structure_from_learned_potential": {"lattice_angstrom": [[9.228, 5.328, 0.0], [-9.228, 5.328, 0.0], [0.0, 0.0, 46.406]], "sites_fractional": [["Si", 0.9965, 0.501, 0.5888], ["Si", 0.1621, 0.8346, 0.5919], ["Si", 0.9993, 0.0037, 0.5894], ["Si", 0.1633, 0.3381, 0.5933], ["Si", 0.3321, 0.6704, 0.592], ["Si", 0.3286, 0.1683, 0.5925], ["Si", 0.4974, 0.5005, 0.5913], ["Si", 0.6654, 0.8358, 0.5902], ["Si", 0.4979, 0.0039, 0.591], ["Si", 0.6634, 0.333, 0.5889], ["Si", 0.8296, 0.6676, 0.5883], ["Si", 0.8299, 0.1712, 0.5894], ["C", 0.1648, 0.6697, 0.5775], ["C", 0.3285, 0.0015, 0.578], ["C", 0.1655, 0.1717, 0.5782], ["C", 0.3306, 0.5022, 0.5781], ["C", 0.4987, 0.8359, 0.5777], ["C", 0.4957, 0.3325, 0.5776], ["C", 0.6634, 0.6686, 0.5767], ["C", 0.8318, 0.0028, 0.5768], ["C", 0.6638, 0.1682, 0.576], ["C", 0.83, 0.5005, 0.5759], ["C", 0.9984, 0.836, 0.577], ["C", 0.9987, 0.3356, 0.5768], ["Si", 0.1669, 0.6675, 0.5366], ["Si", 0.3322, 0.0003, 0.5369], ["Si", 0.167, 0.1682, 0.5369], ["Si", 0.3325, 0.5003, 0.5371], ["Si", 0.4995, 0.8334, 0.5367], ["Si", 0.4985, 0.3326, 0.5366], ["Si", 0.6655, 0.667, 0.5361], ["Si", 0.8329, 0.0003, 0.5361], ["Si", 0.666, 0.1667, 0.5359], ["Si", 0.8327, 0.4997, 0.5356], ["Si", 0.0004, 0.8341, 0.5362], ["Si", 0.0005, 0.3338, 0.5363], ["C", 0.1667, 0.5, 0.5228], ["C", 0.3333, 0.8333, 0.5228], ["C", 0.1667, 1.0, 0.5228], ["C", 0.3333, 0.3333, 0.5228], ["C", 0.5, 0.6667, 0.5228], ["C", 0.5, 0.1667, 0.5228], ["C", 0.6667, 0.5, 0.5228], ["C", 0.8333, 0.8333, 0.5228], ["C", 0.6667, 1.0, 0.5228], ["C", 0.8333, 0.3333, 0.5228], ["C", 0.0, 0.6667, 0.5228], ["C", 0.0, 0.1667, 0.5228], ["Si", 0.1667, 0.5, 0.482], ["Si", 0.3333, 0.8333, 0.482], ["Si", 0.1667, 1.0, 0.482], ["Si", 0.3333, 0.3333, 0.482], ["Si", 0.5, 0.6667, 0.482], ["Si", 0.5, 0.1667, 0.482], ["Si", 0.6667, 0.5, 0.482], ["Si", 0.8333, 0.8333, 0.482], ["Si", 0.6667, 1.0, 0.482], ["Si", 0.8333, 0.3333, 0.482], ["Si", 0.0, 0.6667, 0.482], ["Si", 0.0, 0.1667, 0.482], ["C", 0.1667, 0.6667, 0.4684], ["C", 0.3333, 0.0, 0.4684], ["C", 0.1667, 0.1667, 0.4684], ["C", 0.3333, 0.5, 0.4684], ["C", 0.5, 0.8333, 0.4684], ["C", 0.5, 0.3333, 0.4684], ["C", 0.6667, 0.6667, 0.4684], ["C", 0.8333, 0.0, 0.4684], ["C", 0.6667, 0.1667, 0.4684], ["C", 0.8333, 0.5, 0.4684], ["C", 0.0, 0.8333, 0.4684], ["C", 0.0, 0.3333, 0.4684], ["Si", 0.1667, 0.6667, 0.4278], ["Si", 0.3333, 0.0, 0.4278], ["Si", 0.1667, 0.1667, 0.4278], ["Si", 0.3333, 0.5, 0.4278], ["Si", 0.5, 0.8333, 0.4278], ["Si", 0.5, 0.3333, 0.4278], ["Si", 0.6667, 0.6667, 0.4278], ["Si", 0.8333, 0.0, 0.4278], ["Si", 0.6667, 0.1667, 0.4278], ["Si", 0.8333, 0.5, 0.4278], ["Si", 0.0, 0.8333, 0.4278], ["Si", 0.0, 0.3333, 0.4278], ["C", 1.0, 0.5, 0.4143], ["C", 0.1667, 0.8333, 0.4143], ["C", 0.0, 0.0, 0.4143], ["C", 0.1667, 0.3333, 0.4143], ["C", 0.3333, 0.6667, 0.4143], ["C", 0.3333, 0.1667, 0.4143], ["C", 0.5, 0.5, 0.4143], ["C", 0.6667, 0.8333, 0.4143], ["C", 0.5, 1.0, 0.4143], ["C", 0.6667, 0.3333, 0.4143], ["C", 0.8333, 0.6667, 0.4143], ["C", 0.8333, 0.1667, 0.4143], ["Si", 1.0, 0.5, 0.3735], ["Si", 0.1667, 0.8333, 0.3735], ["Si", 0.0, 0.0, 0.3735], ["Si", 0.1667, 0.3333, 0.3735], ["Si", 0.3333, 0.6667, 0.3735], ["Si", 0.3333, 0.1667, 0.3735], ["Si", 0.5, 0.5, 0.3735], ["Si", 0.6667, 0.8333, 0.3735], ["Si", 0.5, 1.0, 0.3735], ["Si", 0.6667, 0.3333, 0.3735], ["Si", 0.8333, 0.6667, 0.3735], ["Si", 0.8333, 0.1667, 0.3735], ["C", 0.1667, 0.6667, 0.3599], ["C", 0.3333, 0.0, 0.3599], ["C", 0.1667, 0.1667, 0.3599], ["C", 0.3333, 0.5, 0.3599], ["C", 0.5, 0.8333, 0.3599], ["C", 0.5, 0.3333, 0.3599], ["C", 0.6667, 0.6667, 0.3599], ["C", 0.8333, 0.0, 0.3599], ["C", 0.6667, 0.1667, 0.3599], ["C", 0.8333, 0.5, 0.3599], ["C", 0.0, 0.8333, 0.3599], ["C", 0.0, 0.3333, 0.3599], ["H", 0.1667, 0.6667, 0.3369], ["H", 0.3333, 0.0, 0.3369], ["H", 0.1667, 0.1667, 0.3369], ["H", 0.3333, 0.5, 0.3369], ["H", 0.5, 0.8333, 0.3369], ["H", 0.5, 0.3333, 0.3369], ["H", 0.6667, 0.6667, 0.3369], ["H", 0.8333, 0.0, 0.3369], ["H", 0.6667, 0.1667, 0.3369], ["H", 0.8333, 0.5, 0.3369], ["H", 0.0, 0.8333, 0.3369], ["H", 0.0, 0.3333, 0.3369], ["Si", 0.0022, 0.5064, 0.9975], ["Si", 0.1675, 0.8365, 0.0018], ["Si", 0.0014, 0.0016, 0.9987], ["Si", 0.1686, 0.3326, 0.9985], ["Si", 0.3348, 0.6673, 0.9983], ["Si", 0.3355, 0.1675, 0.0001], ["Si", 0.4985, 0.499, 0.0013], ["Si", 0.6676, 0.8328, 0.0002], ["Si", 0.505, 0.0032, 0.0003], ["Si", 0.6654, 0.3349, 0.9995], ["Si", 0.8365, 0.6688, 0.9992], ["Si", 0.8337, 0.1703, 0.999], ["C", 0.1683, 0.6682, 0.0131], ["C", 0.3374, 0.0017, 0.0138], ["C", 0.167, 0.1672, 0.0133], ["C", 0.3317, 0.5001, 0.013], ["C", 0.5015, 0.834, 0.0132], ["C", 0.5, 0.334, 0.014], ["C", 0.6676, 0.6668, 0.0137], ["C", 0.8342, 0.0019, 0.0124], ["C", 0.6681, 0.169, 0.0136], ["C", 0.8352, 0.5014, 0.013], ["C", 0.0007, 0.8361, 0.0137], ["C", 0.0027, 0.3372, 0.0114], ["Si", 0.1666, 0.6662, 0.0539], ["Si", 0.3344, 0.0004, 0.0544], ["Si", 0.1665, 0.1669, 0.0539], ["Si", 0.3325, 0.4999, 0.0539], ["Si", 0.5, 0.8332, 0.054], ["Si", 0.5001, 0.3334, 0.0543], ["Si", 0.667, 0.6667, 0.0542], ["Si", 0.8336, 0.0005, 0.0537], ["Si", 0.6669, 0.167, 0.0541], ["Si", 0.834, 0.5003, 0.0537], ["Si", 0.9999, 0.8339, 0.0542], ["Si", 0.0006, 0.3344, 0.0533], ["C", 0.1667, 0.5, 0.0677], ["C", 0.3333, 0.8333, 0.0677], ["C", 0.1667, 1.0, 0.0677], ["C", 0.3333, 0.3333, 0.0677], ["C", 0.5, 0.6667, 0.0677], ["C", 0.5, 0.1667, 0.0677], ["C", 0.6667, 0.5, 0.0677], ["C", 0.8333, 0.8333, 0.0677], ["C", 0.6667, 1.0, 0.0677], ["C", 0.8333, 0.3333, 0.0677], ["C", 0.0, 0.6667, 0.0677], ["C", 0.0, 0.1667, 0.0677], ["Si", 0.1667, 0.5, 0.1085], ["Si", 0.3333, 0.8333, 0.1085], ["Si", 0.1667, 1.0, 0.1085], ["Si", 0.3333, 0.3333, 0.1085], ["Si", 0.5, 0.6667, 0.1085], ["Si", 0.5, 0.1667, 0.1085], ["Si", 0.6667, 0.5, 0.1085], ["Si", 0.8333, 0.8333, 0.1085], ["Si", 0.6667, 1.0, 0.1085], ["Si", 0.8333, 0.3333, 0.1085], ["Si", 0.0, 0.6667, 0.1085], ["Si", 0.0, 0.1667, 0.1085], ["C", 0.1667, 0.6667, 0.1221], ["C", 0.3333, 0.0, 0.1221], ["C", 0.1667, 0.1667, 0.1221], ["C", 0.3333, 0.5, 0.1221], ["C", 0.5, 0.8333, 0.1221], ["C", 0.5, 0.3333, 0.1221], ["C", 0.6667, 0.6667, 0.1221], ["C", 0.8333, 0.0, 0.1221], ["C", 0.6667, 0.1667, 0.1221], ["C", 0.8333, 0.5, 0.1221], ["C", 0.0, 0.8333, 0.1221], ["C", 0.0, 0.3333, 0.1221], ["Si", 0.1667, 0.6667, 0.1628], ["Si", 0.3333, 0.0, 0.1628], ["Si", 0.1667, 0.1667, 0.1628], ["Si", 0.3333, 0.5, 0.1628], ["Si", 0.5, 0.8333, 0.1628], ["Si", 0.5, 0.3333, 0.1628], ["Si", 0.6667, 0.6667, 0.1628], ["Si", 0.8333, 0.0, 0.1628], ["Si", 0.6667, 0.1667, 0.1628], ["Si", 0.8333, 0.5, 0.1628], ["Si", 0.0, 0.8333, 0.1628], ["Si", 0.0, 0.3333, 0.1628], ["C", 1.0, 0.5, 0.1762], ["C", 0.1667, 0.8333, 0.1762], ["C", 0.0, 0.0, 0.1762], ["C", 0.1667, 0.3333, 0.1762], ["C", 0.3333, 0.6667, 0.1762], ["C", 0.3333, 0.1667, 0.1762], ["C", 0.5, 0.5, 0.1762], ["C", 0.6667, 0.8333, 0.1762], ["C", 0.5, 1.0, 0.1762], ["C", 0.6667, 0.3333, 0.1762], ["C", 0.8333, 0.6667, 0.1762], ["C", 0.8333, 0.1667, 0.1762], ["Si", 1.0, 0.5, 0.217], ["Si", 0.1667, 0.8333, 0.217], ["Si", 0.0, 0.0, 0.217], ["Si", 0.1667, 0.3333, 0.217], ["Si", 0.3333, 0.6667, 0.217], ["Si", 0.3333, 0.1667, 0.217], ["Si", 0.5, 0.5, 0.217], ["Si", 0.6667, 0.8333, 0.217], ["Si", 0.5, 1.0, 0.217], ["Si", 0.6667, 0.3333, 0.217], ["Si", 0.8333, 0.6667, 0.217], ["Si", 0.8333, 0.1667, 0.217], ["C", 0.1667, 0.6667, 0.2306], ["C", 0.3333, 0.0, 0.2306], ["C", 0.1667, 0.1667, 0.2306], ["C", 0.3333, 0.5, 0.2306], ["C", 0.5, 0.8333, 0.2306], ["C", 0.5, 0.3333, 0.2306], ["C", 0.6667, 0.6667, 0.2306], ["C", 0.8333, 0.0, 0.2306], ["C", 0.6667, 0.1667, 0.2306], ["C", 0.8333, 0.5, 0.2306], ["C", 0.0, 0.8333, 0.2306], ["C", 0.0, 0.3333, 0.2306], ["H", 0.1667, 0.6667, 0.2537], ["H", 0.3333, 0.0, 0.2537], ["H", 0.1667, 0.1667, 0.2537], ["H", 0.3333, 0.5, 0.2537], ["H", 0.5, 0.8333, 0.2537], ["H", 0.5, 0.3333, 0.2537], ["H", 0.6667, 0.6667, 0.2537], ["H", 0.8333, 0.0, 0.2537], ["H", 0.6667, 0.1667, 0.2537], ["H", 0.8333, 0.5, 0.2537], ["H", 0.0, 0.8333, 0.2537], ["H", 0.0, 0.3333, 0.2537], ["O", 0.8219, 0.1684, 0.6246], ["Ga", 0.7242, 0.3034, 0.7062], ["O", 0.9048, 0.2741, 0.786], ["O", 0.9857, 0.497, 0.6248], ["O", 0.4868, 0.1751, 0.7883], ["N", 0.7416, 0.643, 0.8508], ["O", 0.7218, 0.7064, 0.6769], ["Er", 0.1473, 0.5261, 0.8546], ["N", 0.1685, 0.6197, 0.6795], ["Ga", 0.2695, 0.7886, 0.6513], ["N", 0.3018, 0.8427, 0.7947], ["N", 0.8393, 0.6776, 0.9626], ["Er", 0.8169, 0.354, 0.9361], ["O", 0.9061, 0.3414, 0.7175], ["N", 0.3365, 0.6729, 0.9611], ["N", 0.1113, 0.2388, 0.7206], ["O", 0.0732, 0.1476, 0.7934], ["Er", 0.6796, 0.9945, 0.9342], ["O", 0.9197, 0.0374, 0.6749], ["Ga", 0.3712, 0.7886, 0.8887], ["Ga", 0.5797, 0.4199, 0.7626], ["O", 0.5646, 0.9022, 0.8941], ["Ga", 0.5407, 0.1774, 0.8264], ["Er", 0.4243, 0.5697, 0.7882], ["O", 0.6843, 0.7679, 0.7915], ["Ga", 0.1503, 0.5038, 0.6452], ["Ga", 0.6685, 0.6543, 0.9502], ["O", 0.673, 0.0496, 0.7525], ["Ga", 0.787, 0.5014, 0.8259], ["O", 0.7888, 0.1844, 0.9057], ["N", 0.2886, 0.8032, 0.8541], ["Er", 0.2487, 0.0833, 0.7996], ["O", 0.3669, 0.1365, 0.8421], ["O", 0.7968, 0.9654, 0.8376], ["O", 0.085, 0.9029, 0.8298], ["O", 0.3218, 0.1707, 0.6287], ["O", 0.2192, 0.163, 0.9085], ["O", 0.5966, 0.0351, 0.8239], ["O", 0.1142, 0.6286, 0.7431], ["O", 0.2722, 0.5852, 0.895], ["Ga", 0.1537, 0.769, 0.8223], ["Ga", 0.4898, 0.9399, 0.7025], ["Er", 0.9402, 0.8206, 0.6592], ["O", 0.6579, 0.3285, 0.9649], ["Ga", 0.4315, 0.8509, 0.8256], ["O", 0.5063, 0.9953, 0.9638], ["Ga", 0.6814, 0.7695, 0.8334], ["N", 0.6325, 0.5977, 0.7359], ["Er", 0.5111, 0.6503, 0.657], ["O", 0.7045, 0.3175, 0.8431], ["O", 0.1803, 0.3255, 0.9622], ["O", 0.4979, 0.0162, 0.6254], ["O", 0.2166, 0.4816, 0.8108], ["O", 0.8311, 0.6584, 0.6234], ["Er", 0.8278, 0.7391, 0.761], ["Ga", 0.3295, 0.3254, 0.7219], ["O", 0.0096, 0.0107, 0.9632], ["O", 0.3324, 0.1633, 0.9654], ["Ga", 0.3319, 0.8383, 0.9505], ["Er", 0.2397, 0.0124, 0.8816], ["O", 0.1492, 0.8311, 0.6279], ["Er", 0.7817, 0.0205, 0.7899], ["O", 0.9007, 0.6035, 0.6735], ["Ga", 0.8215, 0.4961, 0.6417], ["O", 0.3256, 0.1738, 0.6966], ["N", 0.3849, 0.9536, 0.7342], ["O", 0.6439, 0.2983, 0.7422], ["N", 0.7536, 0.5164, 0.7864], ["Er", 0.495, 0.1675, 0.6561], ["O", 0.6711, 0.3361, 0.6249], ["Ga", 0.056, 0.3, 0.8092], ["O", 0.6535, 0.1194, 0.6907], ["Ga", 0.0418, 0.6621, 0.7032], ["O", 0.086, 0.8574, 0.6979], ["N", 0.3266, 0.6727, 0.6294], ["O", 0.0168, 0.8352, 0.8906], ["Ga", 0.0788, 0.1216, 0.7527], ["N", 0.3733, 0.4878, 0.6962], ["O", 0.4974, 0.5068, 0.9658], ["Er", 0.1713, 0.48, 0.7165], ["O", 0.3649, 0.944, 0.6752], ["O", 0.1721, 0.8411, 0.9663], ["O", 0.874, 0.5971, 0.7275], ["O", 0.5579, 0.8162, 0.6982], ["O", 0.8807, 0.9733, 0.7502], ["Ga", 0.1776, 0.1516, 0.9463], ["O", 0.374, 0.6551, 0.7495], ["Er", 0.8447, 0.0983, 0.7151], ["Ga", 0.705, 0.5805, 0.8896], ["O", 0.996, 0.2923, 0.8471], ["O", 0.281, 0.8638, 0.9138], ["O", 0.6681, 0.824, 0.964], ["Ga", 0.7214, 0.5708, 0.7013], ["O", 0.824, 0.1742, 0.9639], ["Ga", 0.8282, 0.0209, 0.6407], ["N", 0.9878, 0.6035, 0.8377], ["O", 0.826, 0.5291, 0.9064], ["O", 0.1641, 0.006, 0.7539], ["O", 0.5051, 0.5043, 0.6258], ["N", 0.3775, 0.352, 0.7632], ["Ga", 0.5363, 0.1025, 0.7574], ["O", 0.5872, 0.6086, 0.9132], ["O", 0.9996, 0.5177, 0.9616], ["N", 0.1524, 0.3406, 0.6306], ["O", 0.4837, 0.7071, 0.83], ["O", 0.6785, 0.8456, 0.6265], ["Er", 0.8913, 0.4426, 0.7615], ["Ga", 0.291, 0.7784, 0.7573], ["Er", 0.1699, 0.1977, 0.6612], ["O", 0.9933, 0.0041, 0.6255], ["Er", 0.772, 0.1348, 0.8609], ["O", 0.6511, 0.386, 0.6821], ["Ga", 0.2453, 0.9978, 0.7176], ["Er", 0.3375, 0.5076, 0.9334], ["Ga", 0.9523, 0.7541, 0.8553], ["Ga", 0.5026, 0.6494, 0.7207], ["Er", 0.0094, 0.7193, 0.9319]]}, "structure_after_r2scan": {"lattice_angstrom": [[9.228, 5.328, 0.0], [-9.228, 5.328, 0.0], [0.0, 0.0, 46.406]], "sites_fractional": [["Si", 0.998, 0.4979, 0.5889], ["Si", 0.1633, 0.8311, 0.5924], ["Si", 0.0003, 0.9997, 0.59], ["Si", 0.1644, 0.334, 0.5935], ["Si", 0.3339, 0.6674, 0.5923], ["Si", 0.3305, 0.1651, 0.5925], ["Si", 0.4987, 0.498, 0.5915], ["Si", 0.6664, 0.833, 0.5909], ["Si", 0.4992, 0.0016, 0.5912], ["Si", 0.6638, 0.33, 0.5893], ["Si", 0.831, 0.6653, 0.5887], ["Si", 0.8309, 0.1677, 0.5902], ["C", 0.1661, 0.6669, 0.5778], ["C", 0.3295, 0.9984, 0.5782], ["C", 0.1662, 0.1679, 0.5786], ["C", 0.3317, 0.4993, 0.5782], ["C", 0.5, 0.834, 0.5781], ["C", 0.4968, 0.3303, 0.5777], ["C", 0.6647, 0.6664, 0.5771], ["C", 0.8331, 0.9999, 0.5774], ["C", 0.6653, 0.1659, 0.5764], ["C", 0.831, 0.4981, 0.5763], ["C", 0.9996, 0.8332, 0.5773], ["C", 0.9993, 0.3323, 0.5771], ["Si", 0.1671, 0.6671, 0.5367], ["Si", 0.3323, 0.9996, 0.537], ["Si", 0.1671, 0.1675, 0.537], ["Si", 0.3326, 0.4997, 0.5372], ["Si", 0.4998, 0.8331, 0.5369], ["Si", 0.4988, 0.3322, 0.5366], ["Si", 0.6658, 0.6667, 0.5363], ["Si", 0.8331, 0.9998, 0.5364], ["Si", 0.6663, 0.1664, 0.5361], ["Si", 0.8327, 0.4992, 0.5358], ["Si", 0.0006, 0.8336, 0.5363], ["Si", 0.0004, 0.333, 0.5364], ["C", 0.1667, 0.5, 0.5228], ["C", 0.3333, 0.8333, 0.5228], ["C", 0.1667, 1.0, 0.5228], ["C", 0.3333, 0.3333, 0.5228], ["C", 0.5, 0.6667, 0.5228], ["C", 0.5, 0.1667, 0.5228], ["C", 0.6667, 0.5, 0.5228], ["C", 0.8333, 0.8333, 0.5228], ["C", 0.6667, 1.0, 0.5228], ["C", 0.8333, 0.3333, 0.5228], ["C", 0.0, 0.6667, 0.5228], ["C", 0.0, 0.1667, 0.5228], ["Si", 0.1667, 0.5, 0.482], ["Si", 0.3333, 0.8333, 0.482], ["Si", 0.1667, 1.0, 0.482], ["Si", 0.3333, 0.3333, 0.482], ["Si", 0.5, 0.6667, 0.482], ["Si", 0.5, 0.1667, 0.482], ["Si", 0.6667, 0.5, 0.482], ["Si", 0.8333, 0.8333, 0.482], ["Si", 0.6667, 1.0, 0.482], ["Si", 0.8333, 0.3333, 0.482], ["Si", 0.0, 0.6667, 0.482], ["Si", 0.0, 0.1667, 0.482], ["C", 0.1667, 0.6667, 0.4684], ["C", 0.3333, 0.0, 0.4684], ["C", 0.1667, 0.1667, 0.4684], ["C", 0.3333, 0.5, 0.4684], ["C", 0.5, 0.8333, 0.4684], ["C", 0.5, 0.3333, 0.4684], ["C", 0.6667, 0.6667, 0.4684], ["C", 0.8333, 0.0, 0.4684], ["C", 0.6667, 0.1667, 0.4684], ["C", 0.8333, 0.5, 0.4684], ["C", 0.0, 0.8333, 0.4684], ["C", 0.0, 0.3333, 0.4684], ["Si", 0.1667, 0.6667, 0.4278], ["Si", 0.3333, 0.0, 0.4278], ["Si", 0.1667, 0.1667, 0.4278], ["Si", 0.3333, 0.5, 0.4278], ["Si", 0.5, 0.8333, 0.4278], ["Si", 0.5, 0.3333, 0.4278], ["Si", 0.6667, 0.6667, 0.4278], ["Si", 0.8333, 0.0, 0.4278], ["Si", 0.6667, 0.1667, 0.4278], ["Si", 0.8333, 0.5, 0.4278], ["Si", 0.0, 0.8333, 0.4278], ["Si", 0.0, 0.3333, 0.4278], ["C", 1.0, 0.5, 0.4143], ["C", 0.1667, 0.8333, 0.4143], ["C", 0.0, 0.0, 0.4143], ["C", 0.1667, 0.3333, 0.4143], ["C", 0.3333, 0.6667, 0.4143], ["C", 0.3333, 0.1667, 0.4143], ["C", 0.5, 0.5, 0.4143], ["C", 0.6667, 0.8333, 0.4143], ["C", 0.5, 1.0, 0.4143], ["C", 0.6667, 0.3333, 0.4143], ["C", 0.8333, 0.6667, 0.4143], ["C", 0.8333, 0.1667, 0.4143], ["Si", 1.0, 0.5, 0.3735], ["Si", 0.1667, 0.8333, 0.3735], ["Si", 0.0, 0.0, 0.3735], ["Si", 0.1667, 0.3333, 0.3735], ["Si", 0.3333, 0.6667, 0.3735], ["Si", 0.3333, 0.1667, 0.3735], ["Si", 0.5, 0.5, 0.3735], ["Si", 0.6667, 0.8333, 0.3735], ["Si", 0.5, 1.0, 0.3735], ["Si", 0.6667, 0.3333, 0.3735], ["Si", 0.8333, 0.6667, 0.3735], ["Si", 0.8333, 0.1667, 0.3735], ["C", 0.1667, 0.6667, 0.3599], ["C", 0.3333, 0.0, 0.3599], ["C", 0.1667, 0.1667, 0.3599], ["C", 0.3333, 0.5, 0.3599], ["C", 0.5, 0.8333, 0.3599], ["C", 0.5, 0.3333, 0.3599], ["C", 0.6667, 0.6667, 0.3599], ["C", 0.8333, 0.0, 0.3599], ["C", 0.6667, 0.1667, 0.3599], ["C", 0.8333, 0.5, 0.3599], ["C", 0.0, 0.8333, 0.3599], ["C", 0.0, 0.3333, 0.3599], ["H", 0.1667, 0.6667, 0.3369], ["H", 0.3333, 0.0, 0.3369], ["H", 0.1667, 0.1667, 0.3369], ["H", 0.3333, 0.5, 0.3369], ["H", 0.5, 0.8333, 0.3369], ["H", 0.5, 0.3333, 0.3369], ["H", 0.6667, 0.6667, 0.3369], ["H", 0.8333, 0.0, 0.3369], ["H", 0.6667, 0.1667, 0.3369], ["H", 0.8333, 0.5, 0.3369], ["H", 0.0, 0.8333, 0.3369], ["H", 0.0, 0.3333, 0.3369], ["Si", 0.0011, 0.5033, 0.9977], ["Si", 0.1671, 0.8349, 0.0015], ["Si", 0.0017, 0.0008, 0.9989], ["Si", 0.169, 0.3303, 0.9984], ["Si", 0.3346, 0.6661, 0.9985], ["Si", 0.3359, 0.1665, 0.0], ["Si", 0.4997, 0.4983, 0.0013], ["Si", 0.6681, 0.8316, 0.0001], ["Si", 0.5045, 0.0015, 0.0002], ["Si", 0.6661, 0.3334, 0.9992], ["Si", 0.8369, 0.6681, 0.9994], ["Si", 0.8329, 0.1673, 0.9991], ["C", 0.1676, 0.6666, 0.0129], ["C", 0.3369, 0.0002, 0.0135], ["C", 0.1677, 0.1662, 0.0134], ["C", 0.3321, 0.4987, 0.0128], ["C", 0.5018, 0.8329, 0.0131], ["C", 0.5008, 0.3331, 0.0137], ["C", 0.6681, 0.6661, 0.0137], ["C", 0.8342, 0.0004, 0.0125], ["C", 0.6679, 0.1674, 0.0134], ["C", 0.835, 0.5001, 0.0129], ["C", 0.0014, 0.8352, 0.0136], ["C", 0.0027, 0.335, 0.0111], ["Si", 0.1664, 0.666, 0.0538], ["Si", 0.3342, 0.0001, 0.0542], ["Si", 0.1666, 0.1667, 0.0539], ["Si", 0.3324, 0.4996, 0.0539], ["Si", 0.5002, 0.8331, 0.054], ["Si", 0.5002, 0.3332, 0.0542], ["Si", 0.6671, 0.6665, 0.0542], ["Si", 0.8335, 0.0001, 0.0537], ["Si", 0.6667, 0.1666, 0.054], ["Si", 0.8338, 0.5, 0.0536], ["Si", 0.0, 0.8337, 0.0542], ["Si", 0.0006, 0.3339, 0.0532], ["C", 0.1667, 0.5, 0.0677], ["C", 0.3333, 0.8333, 0.0677], ["C", 0.1667, 1.0, 0.0677], ["C", 0.3333, 0.3333, 0.0677], ["C", 0.5, 0.6667, 0.0677], ["C", 0.5, 0.1667, 0.0677], ["C", 0.6667, 0.5, 0.0677], ["C", 0.8333, 0.8333, 0.0677], ["C", 0.6667, 1.0, 0.0677], ["C", 0.8333, 0.3333, 0.0677], ["C", 0.0, 0.6667, 0.0677], ["C", 0.0, 0.1667, 0.0677], ["Si", 0.1667, 0.5, 0.1085], ["Si", 0.3333, 0.8333, 0.1085], ["Si", 0.1667, 1.0, 0.1085], ["Si", 0.3333, 0.3333, 0.1085], ["Si", 0.5, 0.6667, 0.1085], ["Si", 0.5, 0.1667, 0.1085], ["Si", 0.6667, 0.5, 0.1085], ["Si", 0.8333, 0.8333, 0.1085], ["Si", 0.6667, 1.0, 0.1085], ["Si", 0.8333, 0.3333, 0.1085], ["Si", 0.0, 0.6667, 0.1085], ["Si", 0.0, 0.1667, 0.1085], ["C", 0.1667, 0.6667, 0.1221], ["C", 0.3333, 0.0, 0.1221], ["C", 0.1667, 0.1667, 0.1221], ["C", 0.3333, 0.5, 0.1221], ["C", 0.5, 0.8333, 0.1221], ["C", 0.5, 0.3333, 0.1221], ["C", 0.6667, 0.6667, 0.1221], ["C", 0.8333, 0.0, 0.1221], ["C", 0.6667, 0.1667, 0.1221], ["C", 0.8333, 0.5, 0.1221], ["C", 0.0, 0.8333, 0.1221], ["C", 0.0, 0.3333, 0.1221], ["Si", 0.1667, 0.6667, 0.1628], ["Si", 0.3333, 0.0, 0.1628], ["Si", 0.1667, 0.1667, 0.1628], ["Si", 0.3333, 0.5, 0.1628], ["Si", 0.5, 0.8333, 0.1628], ["Si", 0.5, 0.3333, 0.1628], ["Si", 0.6667, 0.6667, 0.1628], ["Si", 0.8333, 0.0, 0.1628], ["Si", 0.6667, 0.1667, 0.1628], ["Si", 0.8333, 0.5, 0.1628], ["Si", 0.0, 0.8333, 0.1628], ["Si", 0.0, 0.3333, 0.1628], ["C", 1.0, 0.5, 0.1762], ["C", 0.1667, 0.8333, 0.1762], ["C", 0.0, 0.0, 0.1762], ["C", 0.1667, 0.3333, 0.1762], ["C", 0.3333, 0.6667, 0.1762], ["C", 0.3333, 0.1667, 0.1762], ["C", 0.5, 0.5, 0.1762], ["C", 0.6667, 0.8333, 0.1762], ["C", 0.5, 1.0, 0.1762], ["C", 0.6667, 0.3333, 0.1762], ["C", 0.8333, 0.6667, 0.1762], ["C", 0.8333, 0.1667, 0.1762], ["Si", 1.0, 0.5, 0.217], ["Si", 0.1667, 0.8333, 0.217], ["Si", 0.0, 0.0, 0.217], ["Si", 0.1667, 0.3333, 0.217], ["Si", 0.3333, 0.6667, 0.217], ["Si", 0.3333, 0.1667, 0.217], ["Si", 0.5, 0.5, 0.217], ["Si", 0.6667, 0.8333, 0.217], ["Si", 0.5, 1.0, 0.217], ["Si", 0.6667, 0.3333, 0.217], ["Si", 0.8333, 0.6667, 0.217], ["Si", 0.8333, 0.1667, 0.217], ["C", 0.1667, 0.6667, 0.2306], ["C", 0.3333, 0.0, 0.2306], ["C", 0.1667, 0.1667, 0.2306], ["C", 0.3333, 0.5, 0.2306], ["C", 0.5, 0.8333, 0.2306], ["C", 0.5, 0.3333, 0.2306], ["C", 0.6667, 0.6667, 0.2306], ["C", 0.8333, 0.0, 0.2306], ["C", 0.6667, 0.1667, 0.2306], ["C", 0.8333, 0.5, 0.2306], ["C", 0.0, 0.8333, 0.2306], ["C", 0.0, 0.3333, 0.2306], ["H", 0.1667, 0.6667, 0.2537], ["H", 0.3333, 0.0, 0.2537], ["H", 0.1667, 0.1667, 0.2537], ["H", 0.3333, 0.5, 0.2537], ["H", 0.5, 0.8333, 0.2537], ["H", 0.5, 0.3333, 0.2537], ["H", 0.6667, 0.6667, 0.2537], ["H", 0.8333, 0.0, 0.2537], ["H", 0.6667, 0.1667, 0.2537], ["H", 0.8333, 0.5, 0.2537], ["H", 0.0, 0.8333, 0.2537], ["H", 0.0, 0.3333, 0.2537], ["O", 0.8249, 0.1624, 0.6256], ["Ga", 0.7302, 0.2821, 0.7064], ["O", 0.9181, 0.2534, 0.7851], ["O", 0.9888, 0.4915, 0.625], ["O", 0.486, 0.1483, 0.7888], ["N", 0.7465, 0.6183, 0.8506], ["O", 0.7218, 0.6895, 0.6769], ["Er", 0.154, 0.5012, 0.8551], ["N", 0.1716, 0.6072, 0.6801], ["Ga", 0.2725, 0.7817, 0.6516], ["N", 0.3042, 0.8221, 0.7948], ["N", 0.8414, 0.6774, 0.9626], ["Er", 0.8178, 0.3416, 0.9365], ["O", 0.9139, 0.325, 0.7178], ["N", 0.3353, 0.6696, 0.9611], ["N", 0.116, 0.2272, 0.7234], ["O", 0.086, 0.1241, 0.7954], ["Er", 0.6759, 0.9891, 0.9349], ["O", 0.9227, 0.0255, 0.676], ["Ga", 0.3729, 0.7693, 0.889], ["Ga", 0.591, 0.4048, 0.7618], ["O", 0.5651, 0.8895, 0.895], ["Ga", 0.5423, 0.1506, 0.8266], ["Er", 0.4258, 0.5443, 0.7881], ["O", 0.7001, 0.7524, 0.7912], ["Ga", 0.1546, 0.4967, 0.6453], ["Ga", 0.6717, 0.6535, 0.9496], ["O", 0.6802, 0.0283, 0.7542], ["Ga", 0.7924, 0.476, 0.8259], ["O", 0.7867, 0.1727, 0.9053], ["N", 0.2933, 0.7691, 0.8533], ["Er", 0.2494, 0.0444, 0.8006], ["O", 0.3679, 0.1063, 0.8428], ["O", 0.8021, 0.9451, 0.8381], ["O", 0.0892, 0.8734, 0.8302], ["O", 0.3254, 0.1651, 0.6289], ["O", 0.2114, 0.134, 0.9083], ["O", 0.6024, 0.0116, 0.8244], ["O", 0.1186, 0.6052, 0.7441], ["O", 0.2707, 0.5647, 0.8957], ["Ga", 0.158, 0.7392, 0.8229], ["Ga", 0.4974, 0.9252, 0.7022], ["Er", 0.9391, 0.8099, 0.6601], ["O", 0.6628, 0.3265, 0.9645], ["Ga", 0.4384, 0.8259, 0.8251], ["O", 0.506, 0.9913, 0.9635], ["Ga", 0.6918, 0.7487, 0.8327], ["N", 0.6406, 0.5823, 0.7357], ["Er", 0.5128, 0.6407, 0.6574], ["O", 0.7088, 0.2909, 0.8427], ["O", 0.1833, 0.3229, 0.9618], ["O", 0.4984, 0.0135, 0.6257], ["O", 0.2266, 0.4566, 0.8121], ["O", 0.8353, 0.6559, 0.6239], ["Er", 0.834, 0.7209, 0.7605], ["Ga", 0.3314, 0.3088, 0.7217], ["O", 0.0089, 0.0102, 0.9635], ["O", 0.3337, 0.1626, 0.9653], ["Ga", 0.3311, 0.8347, 0.95], ["Er", 0.2345, 0.9894, 0.882], ["O", 0.1508, 0.8246, 0.6285], ["Er", 0.7909, 0.0001, 0.7904], ["O", 0.8988, 0.5903, 0.6735], ["Ga", 0.8254, 0.4906, 0.6408], ["O", 0.3236, 0.1566, 0.6957], ["N", 0.3915, 0.9353, 0.7341], ["O", 0.6551, 0.2784, 0.7431], ["N", 0.7643, 0.4982, 0.7863], ["Er", 0.4938, 0.16, 0.6561], ["O", 0.6695, 0.3312, 0.6254], ["Ga", 0.0638, 0.2762, 0.8098], ["O", 0.6673, 0.0986, 0.692], ["Ga", 0.0422, 0.6448, 0.7029], ["O", 0.0875, 0.8407, 0.6977], ["N", 0.33, 0.6664, 0.6299], ["O", 0.0169, 0.8107, 0.8909], ["Ga", 0.0909, 0.1055, 0.7545], ["N", 0.3744, 0.4712, 0.6961], ["O", 0.5008, 0.5077, 0.9657], ["Er", 0.1746, 0.4651, 0.7167], ["O", 0.3724, 0.9371, 0.6757], ["O", 0.1705, 0.836, 0.9656], ["O", 0.8793, 0.5776, 0.7277], ["O", 0.552, 0.7916, 0.6981], ["O", 0.8913, 0.9565, 0.7513], ["Ga", 0.1769, 0.1427, 0.946], ["O", 0.3783, 0.6335, 0.7506], ["Er", 0.8588, 0.0868, 0.7174], ["Ga", 0.707, 0.5657, 0.8899], ["O", 0.9978, 0.2698, 0.8472], ["O", 0.2852, 0.8535, 0.9125], ["O", 0.6692, 0.8225, 0.9638], ["Ga", 0.7256, 0.5529, 0.7009], ["O", 0.8211, 0.1673, 0.9638], ["Ga", 0.8294, 0.0141, 0.6419], ["N", 0.9921, 0.5749, 0.8388], ["O", 0.8255, 0.5138, 0.9075], ["O", 0.1742, 0.9883, 0.7541], ["O", 0.5062, 0.4997, 0.626], ["N", 0.3901, 0.3404, 0.7623], ["Ga", 0.5429, 0.0819, 0.7579], ["O", 0.5923, 0.6024, 0.9127], ["O", 0.9961, 0.5112, 0.9615], ["N", 0.1548, 0.3322, 0.6311], ["O", 0.4938, 0.684, 0.8284], ["O", 0.6792, 0.839, 0.6274], ["Er", 0.8978, 0.4217, 0.7613], ["Ga", 0.2962, 0.7589, 0.7574], ["Er", 0.1723, 0.1839, 0.6594], ["O", 0.9959, 0.9974, 0.6265], ["Er", 0.777, 0.1154, 0.8613], ["O", 0.6498, 0.3626, 0.6839], ["Ga", 0.2517, 0.9804, 0.717], ["Er", 0.3394, 0.5053, 0.9354], ["Ga", 0.9562, 0.7251, 0.856], ["Ga", 0.5053, 0.6286, 0.721], ["Er", 0.0046, 0.701, 0.9334]]}, "definitions": "The barrier for holes is the channel's valence edge less the insulator's, and that for electrons is the insulator's conduction edge less the channel's. By our own rule, the glass's valence edge passes over one filled level for every 20 anions, which in oxides usually puts it 0.2 to 0.7 eV under the highest, and with nitrogen can put it further. Its conduction edge passes over up to as many empty levels that are spread over fewer than ten atoms.", "run_times": ["r²SCAN and HSE06 on the channel's crystal in our DFT code (8 atoms): 8 s on 16 vCPUs (Intel Xeon).", "melt, quench and vibrations of the glass with PET-MAD, 6 runs (118 atoms): 2,318 to 2,436 s each on 4 vCPUs (AMD EPYC).", "r²SCAN relaxation of the glass in our DFT code, 6 runs (118 atoms): 229 to 570 s each on 16 vCPUs (AMD EPYC, Intel Xeon).", "levels of the glass in our DFT code, once with HSE06 and twice with dielectric-dependent PBE0, 6 runs (118 atoms): 442 to 750 s each on 16 vCPUs (AMD EPYC, Intel Xeon).", "melt and quench of the insulator on the channel with PET-MAD, 10 runs (285 atoms): 1,213 to 3,569 s each on 16 vCPUs (AMD EPYC).", "r²SCAN relaxation of the stack in our DFT code, 10 runs (381 atoms): 244 to 696 s each on 16 vCPUs (AMD EPYC, Intel Xeon)."]}